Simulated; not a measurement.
{"formula": "AgNpBr6", "space_group": "C2/m", "property": "orbital make-up of the electronic states", "method": {"name": "r²SCAN+rVV10, with Löwdin's projections of the states", "program": "our DFT code", "known_error": "In our tests on 61 crystals, our DFT code and VASP agreed within 0.05 eV on a centre and 1 point on a share nine times in ten, but another choice of orbitals often changes a share by 10 to 60% of itself, and typically moves a centre by 0.1 eV, or by 0.3 for an early metal's d and 0.7 for a metal's p."}, "notes": ["Our DFT code projects the states on free atoms' orbitals, made orthogonal by Löwdin's method, and our own script averages over energy, so counts and shares are approximate.", "A shell's centre is the mean energy of the middle 80% of its filled states, over all its element's atoms, and its marks are the means around their 10% and 90% points. Its count includes its share of the bonds, so a formally empty shell has one too.", "Energies are from the valence-band top, and states are counted down to −12 eV, or −17 for Np 6d and Br 4p. A shell may have gaps between its marks, so its centre is a mean and needn't be a level. Weight in a distant band can pull a mark far out, and the centre too.", "In reality the 5f states of Np are much changed by spin–orbit coupling and by correlation, which are left out, so their figures are only a rough guide.", "The shares of the highest filled and the lowest empty state are means over any states that are degenerate with them. Those within 0.3 eV can differ, since a flatter band nearby can outweigh that state.", "The rest of the states lies in shells that aren't named, such as most elements' outer s, or in no orbital, as between the atoms. Most metals' empty p shells aren't projected on, so their neighbours' counts and shares take in part of that weight.", "The d shell of Np is wide enough to take in part of the neighbours' states, so its weight in the filled states can be too high.", "These states are calculated without spin–orbit coupling, which would split Br 4p.", "The remaining notes are on the crystal's structure and ground state.", "A partly filled 5f shell has several states in r²SCAN, and a calculation can end in one that is up to 0.1 eV per atom above the lowest, with another gap and another ranking of the magnetic orders.", "The ground state's moments on neptunium are the spins alone, without the orbital moments that spin–orbit coupling brings. The real moments on neptunium, and their order, may be quite different, or they may vanish.", "r²SCAN puts the filled 5f levels of neptunium too high and the empty ones too low, so the real gap may be much wider than r²SCAN's, as it was by 1.5 to 2 eV in our tests of three dioxides.", "r²SCAN+rVV10 can choose the wrong magnetic order, or give one to a crystal that really has none."], "structure": {"cell": {"a": 6.869, "b": 11.502, "c": 6.908, "beta": 112.78}, "sites": [["Ag", "2a", 0, 0, 0], ["Np", "2d", 0, 0.5, 0.5], ["Br", "4i", 0.2675, 0, 0.7354], ["Br", "8j", 0.2646, 0.3321, 0.7598]], "relaxed_in": "r²SCAN+rVV10", "starting_structure": "a calculated one from the Alexandria database"}, "values": {"filled_shells": {"Ag 4d": {"electrons_per_atom": 9.7, "centre_eV": -3.43, "lower_mark_eV": -4.4, "upper_mark_eV": -1.5}, "Np 6d": {"electrons_per_atom": 2.2, "centre_eV": null, "lower_mark_eV": null, "upper_mark_eV": -1.6}, "Np 5f": {"electrons_per_atom": 3.9, "centre_eV": -0.86, "lower_mark_eV": -1.9, "upper_mark_eV": -0.2}, "Br 4p": {"electrons_per_atom": 5.2, "centre_eV": -1.99, "lower_mark_eV": -3.7, "upper_mark_eV": -0.7}}, "shares_within_0.3_eV_of_the_valence_band_top_percent": {"Br 4p": 49, "Np 5f": 43, "Ag 4d": 7, "the rest": 1}, "shares_within_0.3_eV_of_the_conduction_band_bottom_percent": {"Br 4p": 64, "Ag 4d": 22, "Np 5f": 13, "the rest": 1}, "shares_of_the_highest_filled_state_percent": {"Br 4p": 78, "Ag 4d": 21, "the rest": 1}, "shares_of_the_lowest_empty_state_percent": {"Br 4p": 55, "Np 5f": 25, "Ag 4d": 18, "the rest": 1}, "other_spins_edge_below_the_valence_band_top_eV": 0.01, "other_spins_edge_above_the_conduction_band_bottom_eV": 1.69, "top_and_bottom_have_opposite_spins": true}, "ground_state": {"method": "r²SCAN+rVV10", "program": "our DFT code", "energy_above_hull_meV_per_atom": 1, "magnetic_order": "ferrimagnetic"}, "notes_on_the_results": {"notes": ["Part of Np 6d lies far down, among the s bands, which pull its lower mark down to −14.3 eV, and can pull its centre too, which comes out at −4.40 eV, so neither is given as a value."]}, "run_times": {"this_property": ["Our DFT code, r²SCAN+rVV10 single point with density of states (8 atoms, 180 k-points, 900-point k-mesh for the density of states, spin-polarised): 57 s on 16 vCPUs (AMD EPYC)."]}}